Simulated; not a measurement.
{"formula": "Si3CCl8", "space_group": "P-1", "property": "effective masses", "method": {"name": "r²SCAN+rVV10 without spin–orbit coupling or phonons, as the bare bands' conductivity masses, averaged over each edge's carriers at 300 K", "program": "The DFT code and BoltzTraP2 26.3.1"}, "notes": ["A carrier's mass is the harmonic mean over directions.", "The distance to the next band is the least at one k-point, among the states within 0.1 eV of the edge.", "Coordinates of k are in the reciprocal axes of the conventional cell.", "The remaining notes are on the crystal's structure and ground state.", "In a crystal of molecules, the gap in r²SCAN+rVV10 was typically 35 to 45% narrower than by G₀W₀ in our tests."], "caution": "Some of these results are doubtful; see the notes after them.", "structure": {"cell": {"a": 8.43, "b": 8.869, "c": 9.011, "alpha": 95.1, "beta": 115.94, "gamma": 102.05}, "sites": [["Si", "2i", 0.017, 0.2145, 0.282], ["Si", "2i", 0.1105, 0.9302, 0.1021], ["Si", "2i", 0.3076, 0.2946, 0.1609], ["C", "2i", 0.0901, 0.1419, 0.122], ["Cl", "2i", 0.0932, 0.8141, 0.2803], ["Cl", "2i", 0.0999, 0.6062, 0.7779], ["Cl", "2i", 0.168, 0.9528, 0.6924], ["Cl", "2i", 0.2355, 0.2924, 0.5163], ["Cl", "2i", 0.2855, 0.5168, 0.1999], ["Cl", "2i", 0.3524, 0.9194, 0.1099], ["Cl", "2i", 0.3716, 0.2846, 0.9686], ["Cl", "2i", 0.4702, 0.7246, 0.6332]], "relaxed_in": "r²SCAN+rVV10", "starting_structure": "a calculated one from the Materials Project"}, "values": {"electron_mass_mₑ": 1.7, "electron_masses_by_direction_mₑ": {"at 17° from [101]": 1.1, "at 20° from c": 1.3, "at 7° from the normal to the ac plane": 16}, "electron_density_of_states_mass_mₑ": 2.2, "effective_density_of_conduction_states_at_300_K_per_cm3": 8.5e+19, "conduction_bottom_at": "zone-boundary point k = (0, 0, 0.5)", "distance_to_the_next_conduction_band_eV": 0.84, "hole_mass_mₑ": 9.2, "hole_masses_by_direction_mₑ": {"at 5° from [111]": 5.2, "at 19° from a": 9.0, "at 11° from [01−1]": 42}, "hole_density_of_states_mass_mₑ": 10, "effective_density_of_valence_states_at_300_K_per_cm3": 7.9e+20, "valence_top_at": "zone-boundary point k = (0.5, 0, 0)", "distance_to_the_next_valence_band_eV": 0.0}, "ground_state": {"method": "r²SCAN+rVV10", "program": "dft", "energy_above_hull_meV_per_atom": 59, "magnetic_order": "none"}, "notes_on_the_results": {"on_the_method": {"known_error": "We have no test on crystals of molecules or on bands as narrow as its holes', whose masses depend strongly on the functional, and whose real carriers often hop as small polarons."}}, "run_times": {"this_property": ["r²SCAN+rVV10 single point with band energies, 6 runs (24 atoms, 3×3×3 k-mesh): from 9 s (bands at 51 k-points) to 75 s (bands at 320 k-points) on 16 vCPUs, summing to 2.9 min.", "BoltzTraP2, band interpolation and Boltzmann transport (24 atoms, 10 bands, 565 irreducible k-points): 6 s on 4 vCPUs (AMD EPYC).", "Together these used 47 vCPU-minutes."]}}